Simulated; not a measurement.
{"formula": "Al2O3", "space_group": "Pbcn", "property": "point defect", "of": {"defect": "Mg on Al's site"}, "method": {"name": "r²SCAN supercell at one k-point, searched from several starting structures in PBEsol, corrected for its size, and set against HSE06's band edges", "program": "VASP 6.6.1, with our DFT code for the band edges and the permittivity, and pydefect 0.10.1 for the correction", "known_error": "Twenty-four acceptors' levels were 0.26 eV from measured ones on average, and mostly too deep, and localised holes were up to 0.8 eV too deep; formation energies were 0.5 eV off for Schottky and Frenkel pairs, nearly all in halides, and a like calculation of neutral oxygen vacancies was 0.8 eV off."}, "notes": ["Charges from +3 to −1 were calculated, in a supercell of 80 atoms whose images lie 9.6 Å apart. There, at one mean-value k-point, away from Γ, VASP relaxed 14 defect structures with PBEsol, and then, with r²SCAN, the best at each charge that the defect held. A relaxation stops, often at its first step in the second functional, once it is predicted to gain under 4 meV more in the first or 8 meV in the second, and that gain is counted. One that runs out of steps may have up to 50 meV left. The size correction (after Kumagai and Oba) uses a static permittivity of 9.9 to 13.8 by axis.", "The remaining notes are on the crystal's structure and ground state.", "The gap in r²SCAN is typically 20 to 30% too narrow, by our tests."], "caution": "Some of these results are doubtful; see the notes after them.", "structure": {"cell": {"a": 7.018, "b": 4.798, "c": 4.939}, "sites": [["Al", "8d", 0.1093, 0.2479, 0.031], ["O", "4c", 0, 0.9501, 0.25], ["O", "8d", 0.1541, 0.393, 0.3981]], "relaxed_in": "r²SCAN", "starting_structure": "a calculated one from the Materials Project"}, "values": {"host_band_gap_eV": 7.49, "stable_charges": [0, -1], "further_charges_may_be_stable": true, "transition_levels": [{"charges": "0/-1", "above_valence_band_eV": 1.7, "below_conduction_band_eV": 5.79, "kind": "hole localised at the defect"}], "formation_energy_with_fermi_level_at_valence_band_top_eV": {"+1": 3.73, "0": 3.6, "-1": 5.3}, "formation_energy_with_fermi_level_in_mid_gap_eV": 1.55, "growth_for_these_energies": {"favours_the_defect": "most", "chemical_potentials_from_elements_at_0_K_eV": {"Mg": -6.87, "Al": -6.37}, "in_equilibrium_with": ["O₂ gas at 1000 K and 1 bar", "solid MgAl₁₀O₁₆ from the Materials Project"]}, "unpaired_electrons": {"0": 1, "-1": 0}, "capture_of_a_carrier": {"charge_before": 0, "captures": "electron", "zero_phonon_line_eV": 5.79, "relaxation_energy_eV": 1.55, "mean_phonon_energy_meV": 76, "huang_rhys_factor": 20.3, "classical_barrier_to_nonradiative_capture_eV": 2.88, "emission_peak_if_radiative_eV": 4.23, "emission_width_at_300_K_eV": 0.85}}, "measured": ["Measured on Al2O3 (sapphire, R-3c): defect level above the valence band 0.7 eV (single crystal, for Mg, 220 to 300 K, acceptor, thermal energy to free trapped hole, compensated crystals after UV excitation, thermal recombination kinetics).", "Measured on Al2O3 (phase not stated): defect level above the valence band 0.7 eV (for Mg, acceptor, Al site, hole emission energy, thermal annealing kinetics).", "Measured on Al2O3 (phase not stated): defect level above the valence band 0.7 eV (for Mg, acceptor on Al site, hole release energy)."], "ground_state": {"method": "r²SCAN", "program": "our DFT code", "energy_above_hull_meV_per_atom": 101, "magnetic_order": "none"}, "notes_on_the_results": {"notes": ["Aligned by the mean electrostatic potential, HSE06's valence-band top lies 0.89 eV below r²SCAN's, and its conduction-band bottom 0.02 eV above r²SCAN's, whose gap is 6.57 eV with the supercell's settings. Unless it is said below, a deep level stays put while those edges move, so its depth changes by that edge's shift.", "At the level (0/−1) the hole is localised on a pair of O that were 2.51 Å apart. Its energy is taken from the orbital that it empties, in the distorted cell with that orbital filled, since r²SCAN would spread it out, and moves with the valence-band top from r²SCAN to HSE06. It isn't known whether the defect can turn positive, since no starting structure put a second hole into the first one's distortion.", "At a charge of −1, it has 6 O at 1.95 to 2.14 Å, where Al had 6 O at 1.85 to 2.01 Å. At a charge of 0 the defect has the localised hole. It is shared by two O, which close from 2.51 to 2.25 Å and hold 60% and 26% of its orbital.", "At a charge of +1 it or the atoms near it can rearrange, but the best such structure that was found misses being stable by 0.13 eV where it comes nearest: it has 6 O at 1.92 to 2.05 Å, where Al had 6 O at 1.85 to 2.01 Å, and lies 0.3 Å off the site, and two O have formed a bond of 1.55 Å.", "At a charge of 0 the defect can capture an electron from the conduction-band bottom, which frees 5.79 eV. The atoms then move, by 1.6 amu^½ Å in mass-weighted distance, and give 1.55 eV to phonons, so the emission peaks at 4.23 eV. Of that relaxation, 0.47 eV is the correction for the cell's size, mostly for the ions' polarisation beyond it. The motion and its forces are only those within the cell. By the forces that set off that motion, the phonons' mean energy is 76 meV, and so the Huang–Rhys factor is 20. That makes the band 0.81 eV wide at half its height in the cold, and 0.85 eV at 300 K. The two states' parabolas cross 2.9 eV up, which is the classical barrier to capture without light. Any error in HSE06's gap passes into these energies. Stiff modes rule the phonons' mean energy, so the Huang–Rhys factor is a lower bound. In our tests in GaN, this method's emission peaks were 0.15 to 0.9 eV too low.", "By this method a hole also traps itself in the perfect crystal, by 1.03 eV, so no more than the rest of its depth binds it to the defect.", "O₂ is taken as no richer than at 1000 K and 1 bar, and all else is at 0 K. With the Fermi level less than 2.19 eV below the conduction-band bottom its energy is below zero, so it would form until it had pushed the Fermi level back.", "Only the nearest neighbours are listed, so longer bonds may be left out. HSE06 often makes so wide a gap too narrow, by a few tenths of an eV or, in the widest, by over 2 eV, so levels may lie further from one edge or both than is given, and one just inside the true gap may be missed. The edges' error also passes into the formation energies of charged states, and of those with a shallow or localised carrier.", "The remaining notes are on the crystal's structure and ground state.", "The crystal lies 101 meV per atom above another structure of this formula, a measured one (COD 2300448) in space group R-3c."]}, "run_times": {"this_property": ["Our DFT code, r²SCAN single point (20 atoms, 72 k-points): 9 s on 4 vCPUs (Intel Xeon Platinum 8375C).", "Our DFT code, HSE06 single point (20 atoms, 32 k-points): 9 s on 16 vCPUs (AMD EPYC).", "Our DFT code, r²SCAN single point with band energies (20 atoms, 96 k-points, bands at 4 k-points): 6 s on 16 vCPUs (AMD EPYC).", "Our DFT code, r²SCAN DFPT Γ-point phonons, permittivity and Born charges with their ground state (20 atoms, 72 k-points, further k-points of its own for the field's response): 20 s on 16 vCPUs (AMD EPYC).", "pydefect, finite-size charge corrections, 24 runs: 2 to 4 s each on 4 vCPUs (AMD EPYC), summing to 64 s.", "Its runs, timed or not, include those on the perfect crystal, and any on an element, but not those behind its hull of competing phases."]}}